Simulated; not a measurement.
{"title": "The residual resistivity of Al3Li (L12) with vacancies on sites of Al, 5.8 for each 100 of all its sites, which is 8% of its Al sites", "composition, at.%": {"Li": 26.5, "Al": 73.5}, "the perfect crystal": "Al3Li (L12), Pm-3m (221)", "series": ["The residual resistivity of Al3Li (L12) with vacancies on sites of Al", "The residual resistivity of Al3Li (L12) with defects, about 6 for each 100 of all the crystal's sites", "The residual resistivity of aluminides with vacancies on sites of Al, about 6 for each 100 of all the crystal's sites"], "method": "The Kubo–Greenwood formula, summed by our own script on the levels and velocities of plane-wave PAW DFT in VASP 6.6.1, in r²SCAN, PBEsol and LDA, all on structures that PBEsol relaxed at 400 eV on 2×2×2 k-points. Each method has one self-consistent run on each cell, on 8 other inequivalent k-points, at 400 eV, with a Gaussian smearing of 0.1 eV and the PBE PAW datasets Li and Al. The runs have no spin, and no moments were tried. A periodic cell conducts perfectly by itself, so each one's conductivity, as a mean over directions, was summed with an added scattering rate η of 0.1 to 0.5 eV (a Lorentzian's half width), and fitted to 1/(ρ + aη) + cη. The result is the cells' mean ρ, and the extrapolation is our own. The atoms are at rest, so it leaves out phonons, as well as grain boundaries, surfaces, spin–orbit coupling and localisation beyond the cell.", "structures found by": "Three supercells of different shapes each had 52 Li and 156 Al sites. In each, 12 random Al atoms were taken out. Each cell was shaken and relaxed on the learned potential PET-MAD, and PBEsol then relaxed its atoms and its cell. The disorder is frozen in, and wasn't annealed. We didn't calculate whether the crystal would hold so much, or would hold it in this form, so a real film may instead have other defects, clusters or a second phase.", "our tests": "We compared about 680 of our results with about 3 defects for each 100 sites, in PBEsol, with the dilute limit by another method and program, which they needn't match exactly. In hosts with ample carriers, about 530 defects with no spin gave a median of 0.99 times that limit, with four fifths between 0.78 and 1.22 times, and all between 0.3 and 2.5. Another 70 weak scatterers, whose limit is under 5 µΩ·cm, gave 0.8 to 2.3 times, and 34 that were run with spin 0.2 to 1.9. In semimetals and other hosts with few carriers, 46 gave 0.1 to 3.3 times. That leaves out the cases that we call unresolved and ten whose guests lay in another place, and no larger amount was compared. The functionals share these errors, so their spread is no bound on them.", "lab check": "This method narrowly passed its lab check on crystals. r²SCAN (or PBEsol, for three with moments) was off by a factor of 1.32 on average, where our limit for passing is 1.35, against the measured residual resistivities of 21 crystals with 2 to 26% of vacancies or solutes. It gave 0.6 to 1.3 times the measured value, but 3.5 times for one nitride whose perfect crystal is unstable. It put in the right order all ten pairs that differ only in amount, and whose measured values differ by over 20%. None had interstitials or exchanged atoms, and none was of NiAl, TiN, Ru, Mo, Rh or Ir.", "results": {"r²SCAN": {"the residual resistivity, in µΩ·cm": 28.1, "the same from each cell alone, µΩ·cm": [27.6, 28.6, 28.0], "the same from η of 0.2 to 0.6 eV, µΩ·cm": 29.4, "the same for the perfect crystal, which should give zero, µΩ·cm": 0.1, "states at the Fermi level, per eV and atom": 0.33, "the perfect crystal's states there": 0.32}, "PBEsol": {"the residual resistivity, in µΩ·cm": 26.5, "the same from each cell alone, µΩ·cm": [25.9, 27.1, 26.5], "the same from η of 0.2 to 0.6 eV, µΩ·cm": 27.9, "the same for the perfect crystal, which should give zero, µΩ·cm": 0.1, "states at the Fermi level, per eV and atom": 0.35, "the perfect crystal's states there": 0.33}, "LDA": {"the residual resistivity, in µΩ·cm": 26.6, "the same from each cell alone, µΩ·cm": [26.0, 27.1, 26.6], "the same from η of 0.2 to 0.6 eV, µΩ·cm": 27.9, "the same for the perfect crystal, which should give zero, µΩ·cm": 0.1, "states at the Fermi level, per eV and atom": 0.35, "the perfect crystal's states there": 0.32}}, "the methods' range, as % of their mean": 6, "the resistivity over the number of defects for each 100 of all the sites, µΩ·cm": {"r²SCAN": 4.9, "PBEsol": 4.6, "LDA": 4.6}, "each element's rough share of the states at the Fermi level within the atoms' spheres, in r²SCAN, %": {"Li": 13, "Al": 87}, "the relaxed cells, in PBEsol": {"density, g/cm³": 2.14, "the perfect crystal's density, g/cm³": 2.28, "swelling over the perfect crystal with as many sites, % by volume (unsure by 0.5 points or more)": -1.0, "the largest principal strain of any cell against the perfect crystal, at equal volumes, % (unsure by up to 2 points)": 0.4, "rms move of the atoms from their sites, Å": 0.07, "shortest and typical distance from an atom of the first element to the nearest of the second, Å": {"Li–Li": [3.55, 3.88], "Li–Al": [2.72, 2.78], "Al–Al": [2.72, 2.79]}}, "the first cell": {"vectors, Å": [[-0.002, -11.975, -7.968], [-0.013, -7.984, 11.953], [-15.937, -0.01, 0.011]], "atoms, Å": [["Li", -11.87, -15.99, -0.03], ["Li", -11.98, -16.03, 4.05], ["Li", -11.96, -12.0, -3.94], ["Li", -11.97, -11.99, 0.0], ["Li", -11.98, -11.97, 3.95], ["Li", -11.99, -11.86, 7.95], ["Li", -11.96, -7.97, -3.96], ["Li", -12.01, -7.95, -0.09], ["Li", -11.95, -7.99, 3.93], ["Li", -12.02, -8.08, 7.96], ["Li", -11.93, -3.96, 0.02], ["Li", -11.88, -4.02, 4.04], ["Li", -12.02, -11.94, -7.93], ["Li", -8.06, -15.96, 0.02], ["Li", -8.01, -15.97, 4.16], ["Li", -7.97, -12.03, -3.96], ["Li", -7.97, -11.92, 0.06], ["Li", -7.96, -11.88, 3.93], ["Li", -7.91, -11.93, 8.02], ["Li", -7.99, -8.0, -4.15], ["Li", -7.98, -8.04, 0.0], ["Li", -7.91, -7.98, 3.93], ["Li", -7.98, -7.98, 8.0], ["Li", -7.92, -4.0, -0.07], ["Li", -7.94, -4.08, 4.02], ["Li", -7.98, -0.04, 0.02], ["Li", -4.02, -15.98, 0.06], ["Li", -4.02, -15.98, 4.07], ["Li", -4.0, -12.02, -3.95], ["Li", -4.0, -11.99, 0.0], ["Li", -3.98, -11.95, 3.99], ["Li", -4.06, -11.94, 8.0], ["Li", -4.06, -8.01, -4.06], ["Li", -4.0, -7.98, -0.04], ["Li", -4.06, -7.91, 3.97], ["Li", -4.0, -7.97, 7.99], ["Li", -4.0, -3.96, -0.05], ["Li", -4.1, -4.09, 4.01], ["Li", -3.91, -0.07, 0.02], ["Li", -15.93, -16.07, -0.05], ["Li", -15.87, -16.04, 4.03], ["Li", -0.01, -12.0, -3.94], ["Li", -0.01, -12.01, -0.01], ["Li", -15.93, -11.99, 3.99], ["Li", -15.91, -11.95, 7.98], ["Li", -15.85, -7.89, -3.79], ["Li", -15.88, -7.87, -0.18], ["Li", -15.94, -7.9, 4.0], ["Li", -15.89, -8.01, 7.91], ["Li", -0.07, -3.96, -0.03], ["Li", -15.94, -4.1, 4.08], ["Li", -15.93, -11.99, -7.93], ["Al", -9.97, -13.96, 0.01], ["Al", -9.99, -15.98, 2.05], ["Al", -11.95, -13.97, 2.01], ["Al", -9.98, -13.96, 4.01], ["Al", -11.94, -13.95, 5.97], ["Al", -9.98, -10.0, -4.0], ["Al", -9.98, -11.95, -1.98], ["Al", -11.95, -10.0, -1.97], ["Al", -9.98, -9.97, 0.01], ["Al", -9.99, -11.98, 2.0], ["Al", -11.97, -9.97, 1.96], ["Al", -9.97, -9.96, 3.94], ["Al", -9.95, -11.95, 5.96], ["Al", -11.96, -9.96, 5.91], ["Al", -9.99, -9.97, 7.97], ["Al", -9.94, -3.99, -2.01], ["Al", -12.0, -9.98, 10.01], ["Al", -9.98, -13.93, 7.92], ["Al", -9.98, -7.97, -2.05], ["Al", -11.97, -5.93, -2.01], ["Al", -9.95, -5.99, -0.01], ["Al", -9.97, -7.99, 1.96], ["Al", -11.94, -5.99, 1.99], ["Al", -9.91, -6.02, 3.98], ["Al", -9.96, -8.01, 5.96], ["Al", -11.89, -6.02, 5.96], ["Al", -9.98, -6.04, 8.0], ["Al", -9.98, -7.98, 9.98], ["Al", -12.0, -18.0, 2.0], ["Al", -9.98, -1.99, 0.01], ["Al", -9.94, -4.02, 2.02], ["Al", -11.96, -2.0, 2.03], ["Al", -9.94, -14.02, -3.93], ["Al", -11.92, -14.01, -1.98], ["Al", -10.02, -17.99, 4.03], ["Al", -9.96, -12.02, -5.93], ["Al", -11.96, -10.0, -5.92], ["Al", -6.01, -13.99, 0.03], ["Al", -6.01, -15.96, 2.08], ["Al", -7.98, -13.93, 2.03], ["Al", -5.99, -13.96, 4.05], ["Al", -7.99, -13.89, 5.97], ["Al", -5.99, -10.03, -4.0], ["Al", -6.0, -12.01, -1.98], ["Al", -7.98, -9.99, -1.99], ["Al", -5.98, -9.98, 0.01], ["Al", -5.97, -11.96, 2.01], ["Al", -5.97, -9.93, 3.97], ["Al", -5.99, -11.95, 5.99], ["Al", -7.97, -9.95, 5.94], ["Al", -5.97, -9.93, 7.99], ["Al", -7.96, -9.96, 9.97], ["Al", -6.01, -13.98, 7.92], ["Al", -6.0, -8.02, -2.07], ["Al", -7.97, -6.01, -2.04], ["Al", -5.98, -6.01, -0.07], ["Al", -5.97, -7.99, 1.93], ["Al", -7.95, -6.03, 1.95], ["Al", -6.0, -7.96, 6.02], ["Al", -7.98, -6.01, 6.01], ["Al", -6.01, -5.98, 8.03], ["Al", -5.98, -7.97, 10.01], ["Al", -8.0, -17.98, 2.05], ["Al", -5.95, -2.01, 0.0], ["Al", -5.99, -4.05, 1.95], ["Al", -7.97, -2.04, 2.0], ["Al", -5.99, -14.04, -3.97], ["Al", -6.04, -15.98, -1.92], ["Al", -8.02, -13.98, -1.95], ["Al", -5.98, -17.99, 4.05], ["Al", -5.99, -12.03, -5.96], ["Al", -7.99, -10.07, -5.96], ["Al", -2.01, -14.0, 0.02], ["Al", -1.99, -15.99, 2.02], ["Al", -4.01, -13.97, 2.03], ["Al", -1.99, -13.99, 4.0], ["Al", -2.0, -15.97, 6.02], ["Al", -3.99, -13.95, 6.0], ["Al", -2.0, -10.0, -3.99], ["Al", -2.01, -11.99, -1.97], ["Al", -4.0, -10.0, -2.0], ["Al", -2.0, -9.98, -0.01], ["Al", -1.99, -11.98, 2.0], ["Al", -3.99, -9.97, 1.98], ["Al", -1.99, -9.94, 3.98], ["Al", -2.02, -11.98, 5.98], ["Al", -3.99, -9.93, 5.95], ["Al", -1.97, -9.96, 7.94], ["Al", -2.03, -3.97, -2.02], ["Al", -3.98, -9.97, 9.94], ["Al", -1.99, -5.95, -3.96], ["Al", -2.04, -7.96, -2.02], ["Al", -4.03, -5.99, -2.05], ["Al", -2.03, -5.95, -0.04], ["Al", -1.99, -7.96, 1.95], ["Al", -4.01, -6.0, 1.95], ["Al", -2.07, -5.98, 3.98], ["Al", -2.01, -7.94, 5.95], ["Al", -4.04, -5.99, 6.03], ["Al", -2.01, -6.02, 7.99], ["Al", -2.0, -8.03, 9.97], ["Al", -3.97, -17.98, 2.03], ["Al", -2.03, -3.99, 2.0], ["Al", -3.97, -2.02, 2.02], ["Al", -2.02, -14.03, -3.94], ["Al", -2.04, -4.05, 6.0], ["Al", -4.01, -14.02, -1.95], ["Al", -1.95, -18.0, 4.01], ["Al", -2.0, -12.01, -5.93], ["Al", -3.99, -10.03, -5.96], ["Al", -13.94, -14.03, 0.02], ["Al", -13.93, -16.01, 1.99], ["Al", -15.94, -14.01, 2.0], ["Al", -13.95, -14.0, 4.01], ["Al", -13.93, -15.97, 6.07], ["Al", -15.94, -13.97, 6.04], ["Al", -13.95, -9.99, -3.89], ["Al", -13.95, -12.04, -1.96], ["Al", -0.03, -10.0, -1.99], ["Al", -13.97, -9.98, -0.06], ["Al", -13.97, -11.98, 1.96], ["Al", -0.01, -9.94, 1.95], ["Al", -13.96, -9.96, 3.95], ["Al", -13.94, -11.95, 5.94], ["Al", -15.91, -9.95, 5.95], ["Al", -13.96, -3.98, -1.98], ["Al", -15.94, -9.99, 9.95], ["Al", -13.89, -13.85, 7.93], ["Al", -13.91, -5.88, 0.02], ["Al", -13.97, -7.96, 1.9], ["Al", -0.01, -5.96, 1.96], ["Al", -13.92, -6.01, 3.99], ["Al", -13.93, -7.98, 5.92], ["Al", -13.92, -6.05, 7.93], ["Al", -13.97, -8.02, 9.97], ["Al", -15.91, -18.0, 1.97], ["Al", -13.98, -1.96, 0.04], ["Al", -13.94, -3.99, 2.03], ["Al", -0.04, -2.02, 2.03], ["Al", -13.96, -14.0, -3.97], ["Al", -13.88, -4.05, 5.98], ["Al", -15.94, -14.06, -1.96], ["Al", -13.94, -11.95, -5.91], ["Al", -15.92, -9.98, -5.9]]}, "run_times": ["relaxations with the learned potential PET-MAD, and not DFT, 4 runs (196 to 208 atoms): 29 to 34 s each on 4 vCPUs (AMD EPYC, Intel Xeon).", "PBEsol relaxation, in VASP, 4 runs (196 to 208 atoms): 136 to 595 s each on 32 vCPUs (AMD EPYC, Intel Xeon).", "r²SCAN single point with optical matrix elements, in VASP, 6 runs (196 to 208 atoms): 706 to 1,246 s each on 32 vCPUs (AMD EPYC, Intel Xeon).", "PBEsol single point with optical matrix elements, in VASP, 6 runs (196 to 208 atoms): 364 to 590 s each on 32 vCPUs (AMD EPYC, Intel Xeon).", "LDA single point with optical matrix elements, in VASP, 6 runs (196 to 208 atoms): 294 to 836 s each on 32 vCPUs (AMD EPYC, Intel Xeon)."]}